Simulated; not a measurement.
{"step": "RhCl(CO)2* + Si* → Rh(CO)2* + SiCl*", "covered_by": "Si*, 10 in the cell, or 9.9 a nm²", "face": "Rh(111)", "about": "Part of a network of reactions for the thermal atomic layer deposition of Rh on itself. The slab was cut from the crystal at rev-vdW-DF2's lattice (a = 3.811 Å), and is 6.6 Å thick, with its lowest 50% of atoms held. In rev-vdW-DF2's tests of this slab with Cl, CO and an adatom, a finer k-mesh than the energies' moved an energy of adsorption by up to 0.01 eV (0.6%), a wider cell (where the site was the same) by 0.04 eV (2.1%), and more held layers by 0.06 eV (3.0%), where the percentages are of those energies' mean size. The clean slab has no moment in rev-vdW-DF2, but r²SCAN+rVV10 has a magnetic state that is 3 meV an atom lower, which isn't used.", "method": "Plane-wave PAW DFT in our DFT code. rev-vdW-DF2 made the structures and vibrations, from starts that learned potentials proposed, and r²SCAN+rVV10, optB88-vdW and RPBE are single points on those structures. optB88-vdW is close kin to rev-vdW-DF2, so their agreement shows little. RPBE has no dispersion, so it binds large fragments too weakly, to the slab and to each other. A star marks what is adsorbed. Energies are electronic, with no zero-point energy unless they say so. PET-MAD ran with D3 dispersion. The slab is Rh64, with its lowest 32 atoms held, in a cell of 1.01 nm² by 25 Å, with a dipole correction. Its k-mesh is 2×2 shifted for structures and 3×3 shifted for energies, which are extrapolated from a Gaussian smearing of 0.2 eV. Each energy had a search for lower electronic states. rev-vdW-DF2's also tested for a magnet, and the other methods have spin only where it found one. In a bond or a structure the slab's atoms are marked (s) and the layer's (l), and z is from the slab's highest atom under the layer alone. Atoms count as bonded within 1.22 times the sum of their covalent radii plus 0.1 Å, and hollows of different stacking aren't told apart. Wavenumbers are with the slab held still, so by the reduced mass the stretch of a bond to one of its atoms is too low, by up to about half where that atom is much the lighter. The layer is held still too, so the stretch of a heavy atom's bond to one of its light atoms can be several times too low. The layer serves as the surface. Its atoms stay near their places in the lowest arrangement found in which all touch the slab, and none of the slab's moves by over about 1.8 Å. Each energy is taken against that layer alone. Whatever the equation names is added to the whole layer. Whether such a layer would form, or last at a process's temperature, isn't tested here. Each reactant and product is at its lowest found, in a cell of its own with the whole layer.", "the_layer_alone_in_rev-vdW-DF2": {"copies_by_their_bonds": {"Si to 3 Rh": 10}, "contacts_of_bonding_length_between_copies": {"Si–Si": 10}}, "search": "The learned potential PET-MAD began 18 scans and 40 guesses with the bonds half made, and refined the lowest. DFT tried 1 of its lowest paths, and a lower one may exist. Moves between sites are taken to be faster than the step.", "known_errors": ["Against 15 barriers of small molecules on Ru, Rh, Ir and NiAl, derived from measurements (three are those of functionals that match molecular beams, one of them RPBE), the mean absolute error was 0.41 eV (46% of the mean size) in rev-vdW-DF2, 0.50 (55%) in r²SCAN+rVV10, 0.35 (39%) in optB88-vdW and 0.16 (18%) in RPBE. On average rev-vdW-DF2 put the 7 from the gas 0.56 eV (77%) too low, the 5 splittings on the surface 0.29 eV (31%) too low and the 3 recombinations 0.28 eV (22%) too high. In rev-vdW-DF2, 29 differences between them of over 0.2 eV (0.87 on average) were 58% off, and 86% had the right sign. So rev-vdW-DF2 missed our pass mark (0.2 eV and 25%, with differences under 50% off and 85% right in sign). RPBE met it. Trends between faces are barely tested. No measured case had a halogen, a precursor or a large ligand, or was on Mo or a silicide.", "In all 26 whole reactions that were checked against tabulated enthalpies (of metal halides, carbonyls and RuO₄), all four methods put the way from the gaseous precursor to the film too far uphill, by a mean 1.6 to 1.9 eV a molecule (47% to 57% of the mean size). Their spread doesn't show this error, and how it's shared among the steps is unknown.", "That check is of clean faces. Among spectators only two values were checked, water's binding among O on Ru and CO's barrier to burning among O on Rh (with 0.44 of a layer, against the measured 0.5), and the mean absolute error was 0.18 eV (20% of the mean size) in rev-vdW-DF2, 0.33 (37%) in r²SCAN+rVV10, 0.18 (21%) in optB88-vdW and 0.27 (30%) in RPBE. These are too few for a pass.", "A lower arrangement may exist. A fragment that is no step's reactant has seldom had such a start.", "Of 161 random states and tops on covered faces, a search twice as long from another seed found one lower by over 0.1 eV for 29 (18%), by 1.12 eV at most, and only a higher one for 25. It found one for 1 of the 2 that had none.", "In 14 random cases with no spin in the narrower cells, VASP's r²SCAN+rVV10 gave the saddles' heights over their two ends within 0.008 eV of this program's on average (1.0% of their mean size), and 0.04 eV at worst."], "outcome": "On the lowest proposed path DFT couldn't converge this step's saddle, so the barrier is only an estimate, which may be too high or too low. The top is no stationary point: DFT relaxed it with its reacting coordinates held where PET-MAD's path was highest, and with springs on any other bond within the adsorbate that was about to part. ", "top_above_the_reactants_eV": {"clean": {"rev-vdW-DF2": 0.42, "r²SCAN+rVV10": 0.57, "optB88-vdW": 0.39, "RPBE": 0.31}}, "in_rev-vdW-DF2": {"apart": {"RhCl(CO)2*": "Rh to 1 Rh and 3 Si; C to 1 Rh and 2 Si; O to 1 Si; Cl to 1 Si", "Si*": "Si to 3 Rh and 2 Si"}, "at_the_top": {"bonds_to_the_slab_Å": {"Rh1–Si(l)": [2.4, 2.43, 2.48], "Si7–Rh(s)": [2.37, 2.38, 2.5], "Si7–Si(l)": [2.44, 2.83]}, "own_bonds_Å": {"Rh1–C2": 1.95, "C2–O3": 1.15, "Rh1–C4": 1.94, "C4–O5": 1.15, "Rh1–Cl6": 2.63, "Cl6–Si7": 2.55}, "bader_charge_e": -0.05, "bader_charges_e": {"Rh1": -0.04, "C2": 1.01, "O3": -1.09, "C4": 1.0, "O5": -1.1, "Cl6": -0.54, "Si7": 0.71}, "work_function_eV": {"the_layer_alone": 5.16, "with_it": 5.07}, "wavenumbers_cm-1": "70i 37 42 56 64 72 112 117 136 171 189 260 287 357 366 387 402 428 452 2025 2056", "structure_Å": "Rh1 0.00 0.00 3.51; C2 -1.38 -0.84 4.60; O3 -2.16 -1.41 5.22; C4 1.54 -0.23 4.67; O5 2.48 -0.39 5.32; Cl6 -0.79 2.48 3.86; Si7 -2.41 2.69 1.90; Si(l) 1.53 0.73 1.77; Si(l) 0.12 -1.85 1.85; Si(l) -1.48 0.45 1.68; Rh(s) -3.89 2.09 -0.02; Rh(s) -1.18 2.11 -0.05; Rh(s) -2.49 4.46 0.33; Si(l) -5.23 2.89 1.80"}}, "notes": ["The equation's Si* is a further atom on the whole layer, which is often bound more weakly than the layer's own, and its coverage isn't the layer's. Handing the same piece to the layer's own atoms is another step, the plain splitting.", "Where a top lies below the reactants or the products, the barrier is only the rise to the higher of those."], "doubts": ["Some of these results are doubtful; see the notes after them."], "notes_on_the_results": {"doubts": ["RhCl(CO)2* has a pose 0.48 eV lower in rev-vdW-DF2 that counts as broken, though its Rh–Cl distance is only 3.12 Å, so its energy depends on where a bond is taken to end.", "In rev-vdW-DF2 5 of 6 starts of RhCl(CO)2* didn't stay as they were. The lowest of those became Rh(CO)2* + Cl*, 0.48 eV below the given state, which may be short-lived.", "On PET-MAD 69 of 112 starts of RhCl(CO)2* broke up, so it may split as it lands. Its state is only the lowest that stayed whole.", "The top moves an atom of the slab or the layer by 1.38 Å, so it doesn't simply lie on the face as that was cut."]}, "run_times": ["a search for a fragment's layers with the learned potential PET-MAD (84 atoms): 1,274 s on 16 vCPUs (AMD EPYC).", "anneals by molecular dynamics, and relaxations with a learned potential, and not DFT (74 atoms): 108 s on one shared H100.", "relaxations with a learned potential, and not DFT (74 atoms): 1 s on one shared H100.", "rev-vdW-DF2 relaxation of a slab in our DFT code, 5 runs (74 atoms): 38 to 86 s each on 16 vCPUs (AMD EPYC, Intel Xeon).", "rev-vdW-DF2 single point on a slab in our DFT code, with a search for lower electronic states, 4 runs (74 to 81 atoms): 53 to 596 s each on 16 vCPUs (AMD EPYC, Intel Xeon).", "a search for a fragment's poses with the learned potential PET-MAD (80 atoms): 1,673 s on 16 vCPUs (Intel Xeon).", "a search for a step's saddles with the learned potential PET-MAD (81 atoms): 2,318 s on 16 vCPUs (AMD EPYC).", "rev-vdW-DF2 search for a saddle and its ends in our DFT code, with the learned potential PET-MAD choosing the steps (81 atoms): 853 s on 16 vCPUs (AMD EPYC).", "r²SCAN+rVV10 single point on a slab in our DFT code, with a search for lower electronic states, 2 runs (74 to 81 atoms): 207 to 290 s each on 16 vCPUs (AMD EPYC, Intel Xeon).", "optB88-vdW single point on a slab in our DFT code, with a search for lower electronic states, 2 runs (74 to 81 atoms): 63 to 72 s each on 16 vCPUs (AMD EPYC, Intel Xeon).", "RPBE single point on a slab in our DFT code, with a search for lower electronic states, 2 runs (74 to 81 atoms): 59 to 170 s each on 16 vCPUs (AMD EPYC, Intel Xeon).", "rev-vdW-DF2 force constants of an adsorbate by finite differences in our DFT code, 2 runs (81 atoms): 305 to 479 s each on 16 vCPUs (AMD EPYC)."]}